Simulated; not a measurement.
{"formula": "Ta2PdSe4S2", "space_group": "C2/m", "property": "orbital make-up of the electronic states", "method": {"name": "r²SCAN+rVV10, with Löwdin's projections of the states", "program": "our DFT code", "known_error": "In our tests on 61 crystals, our DFT code and VASP agreed within 0.05 eV on a centre and 1 point on a share nine times in ten, but another choice of orbitals often changes a share by 10 to 60% of itself, and typically moves a centre by 0.1 eV, or by 0.3 for an early metal's d and 0.7 for a metal's p."}, "notes": ["Our DFT code projects the states on free atoms' orbitals, made orthogonal by Löwdin's method, and our own script averages over energy, so counts and shares are approximate.", "A shell's centre is the mean energy of the middle 80% of its filled states, over all its element's atoms, and its marks are the means around their 10% and 90% points. Its count includes its share of the bonds, so a formally empty shell has one too.", "Energies are from the Fermi level, and states are counted down to −12 eV, or −17 for Ta 5d, Se 4p and S 3p. A shell may have gaps between its marks, so its centre is a mean and needn't be a level. Weight in a distant band can pull a mark far out, and the centre too.", "Densities of states are of both spins, and are converged to about 5%, except beside narrow peaks and in dips. Those at the Fermi level are averaged over about 0.1 eV, so beside a steep edge they take in its tail.", "The rest of the states lies in shells that aren't named, such as most elements' outer s, or in no orbital, as between the atoms. Most metals' empty p shells aren't projected on, so their neighbours' counts and shares take in part of that weight.", "These states are calculated without spin–orbit coupling, which would split Se 4p and Ta 5d."], "caution": "The crystal's structure or ground state is in some doubt; see the notes after the results.", "values": {"filled_shells": {"Pd 4d": {"electrons_per_atom": 8.9, "centre_eV": -3.47, "lower_mark_eV": -5.6, "upper_mark_eV": -1.7}, "Ta 5d": {"electrons_per_atom": 3.7, "centre_eV": null, "lower_mark_eV": null, "upper_mark_eV": -1.4}, "Se 4p": {"electrons_per_atom": 4.3, "centre_eV": -3.33, "lower_mark_eV": -5.8, "upper_mark_eV": -1.2}, "S 3p": {"electrons_per_atom": 4.4, "centre_eV": -3.76, "lower_mark_eV": -6.0, "upper_mark_eV": -1.6}}, "states_at_the_fermi_level_per_eV_per_atom": 0.16, "mean_states_per_eV_per_atom_in_ranges_from_the_fermi_level": {"−1.5 to 0 eV": 0.35, "−0.3 to 0 eV": 0.1, "0 to 0.3 eV": 0.12, "0 to 1.5 eV": 0.33}, "shares_at_the_fermi_level_percent": {"Ta 5d": 61, "Se 4p": 17, "S 3p": 6, "Pd 4d": 4, "the rest": 11}, "states_at_the_fermi_level_per_eV_per_atom_of_its_element": {"Pd 4d": 0.061, "Ta 5d": 0.44, "Se 4p": 0.061, "S 3p": 0.045}}, "structure": {"cell": {"a": 12.397, "b": 3.335, "c": 10.189, "beta": 114.81}, "sites": [["Pd", "2a", 0, 0, 0], ["Ta", "4i", 0.3232, 0, 0.7139], ["Se", "4i", 0.0031, 0, 0.2431], ["Se", "4i", 0.3399, 0, 0.4543], ["S", "4i", 0.2066, 0, 0.125]], "relaxed_in": "r²SCAN+rVV10", "starting_structure": "a calculated one, made by putting other elements into a structure from the Materials Project or the Crystallography Open Database and relaxing it with the learned potential PET-OMat"}, "ground_state": {"method": "r²SCAN+rVV10", "program": "our DFT code", "energy_above_hull_meV_per_atom": 6, "magnetic_order": "none"}, "notes_on_the_results": {"notes": ["Part of Ta 5d lies far down, among the s bands, which pull its lower mark down to −10.2 eV, and can pull its centre too, which comes out at −3.77 eV, so neither is given as a value.", "Within 1.5 eV of the Fermi level the density of states, per eV and atom and averaged over about 0.1 eV, is highest (0.96) at the lower end of that range. Within 1.5 eV of the Fermi level it is lowest (0.073) at −0.25 eV.", "The remaining notes are on the crystal's structure and ground state.", "The crystal lies 6 meV per atom above another structure of this formula, one from OQMD in space group C2/m too but with its atoms arranged differently."]}, "run_times": {"this_property": ["Our DFT code, r²SCAN+rVV10 single point with density of states (9 atoms, 11×11×11 k-mesh, 21×21×21 k-mesh for the density of states): 3.5 min on 16 vCPUs (AMD EPYC)."]}}